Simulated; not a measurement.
{"formula": "Sr2Mg2Bi3", "space_group": "C2/m", "property": "band gap", "method": {"name": "HSE06, without phonons or spin–orbit coupling, but for the values that name the coupling", "program": "dft", "known_error": "In our tests on 56 compounds of Tl, Pb or Bi, HSE06 without spin–orbit coupling missed the measured gap by 0.5 eV on average, and was usually too wide."}, "notes": ["HSE06's band edges were sought on its k-mesh, at points where the ground state's bands lie at or near their edges, and where its own levels pointed to a narrower gap. So a place that symmetry doesn't fix is usually taken from those bands, and is only rough.", "The change that spin–orbit coupling makes to the gap is from HSE06 made self-consistent with it.", "The gap with the coupling is the one to compare with measurement.", "In our tests on 16 gaps under 4 eV, HSE06 with the coupling was 0.2 eV narrower than measured on average, and it can be 1 eV narrower in an ionic crystal.", "Coordinates of k are in the reciprocal axes of the conventional cell.", "The remaining notes are on the crystal's structure and ground state.", "The ground state's two gaps alone don't show whether spin–orbit coupling has inverted the bands."], "caution": "Some of these results are doubtful; see the notes after them.", "structure": {"cell": {"a": 17.632, "b": 4.819, "c": 13.304, "beta": 125.75}, "sites": [["Sr", "4i", 0.1046, 0, 0.4544], ["Sr", "4i", 0.2348, 0, 0.8332], ["Mg", "4i", 0.0854, 0, 0.1576], ["Mg", "4i", 0.4587, 0, 0.1839], ["Bi", "4i", 0.1217, 0, 0.9691], ["Bi", "4i", 0.3408, 0, 0.6847], ["Bi", "4i", 0.4122, 0, 0.3682]], "relaxed_in": "r²SCAN+rVV10", "starting_structure": "a calculated one from the Alexandria database"}, "values": {"band_gap_eV": 0.47, "gap_type": "indirect", "valence_top_at": "zone-boundary point k = (1, 0, 0)", "conduction_bottom_at": "near k = (0.21, 0, 0.16)", "least_direct_gap_eV": 0.56, "least_direct_gap_at": "near k = (0.27, 0, 0.14)", "band_gap_with_spin_orbit_eV": 0.12, "gap_type_with_spin_orbit": "direct, or nearly so", "least_direct_gap_with_spin_orbit_eV": 0.12}, "ground_state": {"method": "r²SCAN+rVV10", "program": "dft", "energy_above_hull_meV_per_atom": 14, "band_gap_eV": 0.33, "band_gap_with_spin_orbit_eV": 0.07, "magnetic_order": "none"}, "notes_on_the_results": {"notes": ["In so narrow a gap the coupling may have inverted the bands, which this calculation doesn't check."]}, "run_times": {"this_property": ["HSE06 single point with band energies (14 atoms, 36 k-points, bands at 6 k-points): 24 s on 32 vCPUs (AMD EPYC).", "HSE06 single point with band energies, 2 runs (14 atoms): 20 s (10 k-points, bands at 6 k-points) and 25 s (24 k-points, bands at 5 k-points) on 16 vCPUs (AMD EPYC).", "HSE06+SOC single point with band energies, 4 runs (14 atoms, 24 k-points): from 3.8 min (bands at 3 k-points) to 6.0 min (bands at 12 k-points) on 16 vCPUs (AMD EPYC), summing to 20 min.", "Together these used 5.8 vCPU-hours."]}}